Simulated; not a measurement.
{"formula": "NdIr2", "space_group": "Fd-3m", "property": "Mössbauer parameters", "of": {"nucleus": "193Ir"}, "method": {"name": "r²SCAN", "program": "our DFT code", "known_error": "These runs use's own PAW data, which differ from the ground state's."}, "notes": ["Spin–orbit coupling is left out, which can move the gradients at and beside Ir. In our tests it moved some heavy elements' by next to nothing, and Bi's in Bi₂Se₃ by over half.", "The remaining notes are on the crystal's structure and ground state.", "Nd is calculated as trivalent, with its 4f electrons held in the core, so their moment and levels are left out. Its PAW file is pslibrary's, regenerated with an added f projector that was set by agreement with VASP.", "The ground state's values with spin–orbit coupling are our DFT code's without it, plus the changes that VASP finds in r²SCAN, since our DFT code can't add it with our PAW files that hold 4f electrons in the core."], "structure": {"origin_choice": 2, "cell": {"a": 7.648}, "sites": [["Nd", "8a", 0.125, 0.125, 0.125], ["Ir", "16d", 0.5, 0.5, 0.5]], "relaxed_in": "r²SCAN", "starting_structure": "a measured one from the Crystallography Open Database"}, "values": {"sites": {"Ir": {"isomer_shift_mm_per_s": 1.03, "quadrupole_splitting_mm_per_s": -3.46, "Vzz_1e21_V_per_m2": -22.4, "asymmetry": 0, "Vzz_axis": "along ⟨111⟩"}}}, "ground_state": {"method": "r²SCAN", "program": "our DFT code", "energy_above_hull_meV_per_atom": 0, "magnetic_order_without_4f_moments": "none"}, "notes_on_the_results": {"notes": ["The parameters are for atoms at rest. Velocities are for the γ ray of 73 keV. The splitting has the sign of eQVzz, for the ground level's tabulated quadrupole moment Q of +751 mb (Stone, IAEA, INDC(NDS)-0833, 2021).", "By Löwdin's projections in our DFT code, Ir's d orbitals hold 7.99 electrons, and dxy + dx²−y² − (dxz + dyz)/2 − dz² is +0.26, with z along the axis of Vzz. These counts move charge from anions to cations, so they compare only between sites with like neighbours, and to about 0.03 electron. A positive imbalance makes Vzz more positive, but uneven p orbitals, which aren't counted, often outweigh it.", "The isomer shift is against Ir metal, from the density at the nucleus by a straight line that is fitted to the measured shifts of 7 sites. So few sites make the known error itself unsure, and five of them are complex ions, which we calculated in salts of our own choice. Any hyperfine field from the 4f moments of Nd is left out.", "The remaining notes are on the crystal's structure and ground state.", "Spin–orbit coupling takes the ground state's density of states at the Fermi level from 0.40 to 0.54 per eV per atom."]}, "run_times": {"this_property": ["Our DFT code, r²SCAN single point with electric field gradients (6 atoms, 15×15×15 k-mesh): 33 s on 4 vCPUs (Intel Xeon).", "Our DFT code, r²SCAN single point with electric field gradients on a coarser k-mesh as a check (6 atoms, 12×12×12 k-mesh): 8 s on 4 vCPUs (Intel Xeon).", "Our DFT code, r²SCAN single point (6 atoms, 9×9×9 k-mesh): 7 s on 4 vCPUs (AMD EPYC).", "Together these used 3.2 vCPU-minutes."]}}